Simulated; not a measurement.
{"film": "amorphous In–Ga–Zn oxide (In:Ga:Zn = 1:4:1)", "defect": "one N in place of an O", "series": "N atoms in place of O in amorphous In–Ga–Zn oxide (In:Ga:Zn = 1:4:1), from site to site", "method": "Plane-wave PAW DFT in our DFT code, at the one k-point (¼, ¼, ¼) and at the film's own fixed lattice. r²SCAN found the structures, with the middle of a smooth cutoff at 330 eV in the searches and then at 540 eV. HSE06, DD-PBE0 and HISS are single points at those structures, at 510 eV. DD-PBE0 has 1/ε∞ = 0.294 of exact exchange, by the film's calculated ε∞, and HISS is a double range-separated hybrid. An even number of electrons was relaxed without spin, and then tested for a lower magnetic state in r²SCAN, but not in the hybrids. \"HSE06, relaxed\" is no single point, but has each structure converged again in HSE06. At each charge DFT relaxed starting structures about the site. Where a first round of those gave a form of the wanted sort, with an even number of electrons, a learned potential proposed more. The lowest form of that sort was taken, which needn't be the lowest in the cell. Where hops were searched, it then settled, step by step, into any lower minimum that it reaches with its charge kept, either over less than 0.2 eV or, if that minimum is no hop away, by a way no higher than its lowest hop. The film wasn't annealed about it. At −1 it's the ion N³⁻ at the chosen O's site, or within 2.5 Å of it. At 0 that N has one hole, and at +1 it's bonded to a neighbouring O, wherever the two then lie. A lone N with two holes, or one that is bonded to several O, wasn't searched. A single hole counts as trapped if two atoms have at least 0.45 of its spin in r²SCAN, by Hirshfeld's moments. r²SCAN tends to spread a hole, and to distort the film too little about it. It may find none where a hybrid would, and the hybrids' single points may bind one too weakly. That, or a missed form, would make the correlation energy U too low. A formation energy has the Fermi level at the same method's conduction edge, counts N from ½N₂ and O from ½O₂ at rest, and has Kumagai and Oba's correction for a charge's images. A level (q/q′) is the Fermi level at which those charges' lowest forms tie. Unless they say otherwise, levels are counted from the same method's conduction edge in the perfect cell, with its atoms at rest, so a positive one is in the band. The valence edge is that cell's highest filled level, and a level under it means that the holes would rather be in the band. Two charges' forms may lie at different places, and what is calculated from both then includes the energy of that move. The edges are from a 2×2×2 mesh through Γ. Electrons that spread over more than a quarter of the atoms are the band's, and give no value. Atoms' charges and spins, lengths and harmonic wavenumbers are r²SCAN's, the last with all but the defect's own atoms held. A free energy adds the ideal gases, those atoms' modes and an O₂'s spin states, less the chosen O's three modes for each O of the film that those atoms include or replace, and no other change in the film's vibrations or edges. To see whether the glass itself had relaxed, each of r²SCAN's forms was undone and relaxed, which can miss a gain. A form one hop away wasn't, and may include one. It's the end of a hop that was recorded, and others may end lower. In, Ga and Zn count as bonded to O, F or N within 2.65, 2.35 and 2.5 Å, and to Cl within 0.35 more. Two anions are bonded within 2.1 Å, or 2.3 with Cl. A metal's count of O leaves out an added O₂. Its bond to O is broken or made if it passes that length by 0.15 Å on both sides. Coordinates are in Å from the middle of the defect's anions, or from the O that has most of a lone hole, as are a form's distances to the chosen site and to other forms. The film's change leaves out any atom that is added or taken out, with its bonds.", "film's_making": "The film is modelled by 8 cubic, periodic and stoichiometric cells of 174 atoms, with no surface and no hydrogen of their own. A learned potential cooled each from a melt, at 10 K/ps from 1,900 to 700 K, at no pressure. r²SCAN relaxed the cells to zero pressure, though a cube keeps a shear stress of about 1 GPa, and aged them: it put a vacancy (neutral, and +2) or a proton at each O, or a hydride beside each metal atom, relaxed, undid that and relaxed again, and kept any form that was over 0.04 eV lower with no O–O or metal–metal bond. A wider search can still find lower ones. A sputtered or ALD film isn't made so, and its structure may differ.", "known_errors": "At 30 sites of ten such defects in three compositions, r²SCAN's search was repeated with up to twice the starts and other random shakes. Of their 55 forms, 51 kept their energy within 0.05 eV. The other four differed by 0.3 to 0.5 eV (20 to 35% of r²SCAN's mean gap), two each way, so a search can miss a lower form. In cells four times as large, relaxed again in r²SCAN at the lower cutoff and with no new search, 55 formation energies moved by 0.13 eV, and 39 levels by 0.12 (root mean squares; both about 9% of that gap). Those of charged added O, of two holes and of two trapped electrons moved by up to 0.5. At the same structures, 16 r²SCAN levels differed in VASP by 0.04 eV, and 47 formation energies by 0.08 (root mean squares; 3 and 6% of that gap). From each method's conduction edge, 27 two-electron levels of added O, and of N, F or Cl in an O's place, lay on average 0.60 eV higher in r²SCAN than in the RPA with G₀W₀'s edge, and 0.42 higher in HSE06 (20 and 14% of G₀W₀'s gap). DD-PBE0's and HISS's differed from the RPA's by 2 and 4% of it (root mean squares).", "lab_check": "No energy or level of this defect in an amorphous film was compared with a measurement, so those and their trends with composition are unchecked. In crystals, the enthalpies of making Zn₃N₂, GaN and InN from their metals' oxides and N₂, with O₂ given off, were compared with measured ones, at 298 K and with r²SCAN's harmonic modes. HSE06's were 8% too low (0.39 eV for each N; a root mean square), which misses our bar of 0.2 eV, DD-PBE0's 8%, r²SCAN's 6% and HISS's 3%. HSE06's changes between metals were off by 22% of the measured changes, within our bar of 50%. In crystalline ZnO, the (0/−1) level's depth under the conduction edge was compared with a measured optical threshold. HSE06's was 45% too shallow (0.95 eV), which misses our bar of 0.3 eV, r²SCAN's 72%, DD-PBE0's 30% and HISS's 27%, though a threshold can overstate a level's depth. There HSE06 puts most of the neutral form's hole on N, as is observed. The level's change between oxides is unchecked. HSE06's gap of amorphous InGaZnO₄ is 21% under measured ones, and DD-PBE0's and HISS's are 8 to 9% over.", "cell": {"atoms": "In12 Ga48 Zn12 O102", "side_Å": 13.08, "film's_density_g/cm³": 5.53}, "site": "cell 6, site 131 (Ga3), an O that was chosen at random, apart from its cell's others, though its defect then led to a lower form of the cell", "that_O_in_the_perfect_film": {"Bader_charge_e": -1.33, "electron's_potential_energy_over_the_mean_at_O_eV": -0.07, "atoms_within_3.5_Å_of_it_xyz": "O 0.00 0.00 0.00; Ga -1.72 0.23 -0.65; Ga 1.74 0.06 -0.77; Ga 0.37 -0.87 1.78; O 1.33 -2.02 0.60; O 2.38 1.17 0.62; O 0.24 1.08 2.51; O -1.44 1.29 -2.10; Ga 1.15 2.30 1.40; Zn 0.10 2.42 -1.71; O -2.70 1.07 0.68; O 1.57 1.22 -2.24; O -1.29 -1.39 2.36; O -0.04 3.07 0.17; O -2.76 -1.26 -0.98; In -1.73 1.80 2.35"}, "cell's_gap_eV": {"r²SCAN": 1.55, "HSE06": 2.7, "DD-PBE0": 3.83, "HISS": 3.63, "HSE06, relaxed": 2.79}, "calculated_static_permittivity_in_the_correction": 11.9, "charges": [{"charge": "+1", "starting_structures": "33", "it_is": "N bonded to an O", "bonds": ["O–N at 1.475 Å"], "its_anions": [{"atom": "O", "its_metals_(and_how_many_O_each_has)": "Ga at 1.86 Å (4 O), Zn at 2.37 Å (6 O)", "Bader_charge_e": -0.88}, {"atom": "N", "its_metals_(and_how_many_O_each_has)": "Ga at 1.98 Å (3 O), Ga at 2.02 Å (3 O), Ga at 2.04 Å (3 O)", "Bader_charge_e": -0.91}], "from_the_chosen_site_Å": 1.48, "film's_change": {"furthest_move": "O by 1.75 Å", "move_over_0.5_Å": "1 O", "bonds_broken": "1 In–O and 1 Ga–O"}, "atoms_within_3.5_Å_xyz": "O -0.18 -0.69 -0.20; N 0.18 0.69 0.20; Ga -1.59 1.50 -0.42; Ga 0.22 0.80 2.17; Ga 0.74 -2.31 -0.24; Ga 1.80 1.55 -0.64; Zn -1.99 -1.48 -1.50; O -2.81 0.21 -0.90; O -1.36 0.09 2.70; O -0.90 -0.43 -2.96; O 2.50 -2.16 -0.49; O -1.20 2.57 -1.83; O -0.49 -3.08 -1.38; O 3.28 0.49 -0.98", "its_own_atoms'_wavenumbers_cm⁻¹": [891, 599, 549, 462, 339, 187], "formation_energy_eV": {"r²SCAN": 4.68, "HSE06": 4.71, "DD-PBE0": 5.2, "HISS": 5.14, "HSE06, relaxed": 4.76}, "of_which_the_images'_correction_in_r²SCAN_eV": 0.08, "to_add_for_a_free_energy_eV": {"against": "1 bar of N₂ and 0.2 bar of O₂", "100 °C": -0.07}}, {"charge": "0", "starting_structures": "11, of which 1 shared their charge with a band, or had no bond to hold it", "its_anions": [{"atom": "N", "its_metals_(and_how_many_O_each_has)": "Ga at 1.91 Å (3 O), Ga at 1.93 Å (3 O), Ga at 1.99 Å (4 O)", "Bader_charge_e": -1.21, "spin": 0.7}], "atoms_with_at_least_0.1_of_the_hole's_spin": [{"atom": "N", "its_metals_(and_how_many_O_each_has)": "Ga at 1.91 Å (3 O), Ga at 1.93 Å (3 O), Ga at 1.99 Å (4 O)", "Bader_charge_e": -1.21, "spin": 0.7, "is_the_defect's_own_atom": true}, {"atom": "O", "its_metals_(and_how_many_O_each_has)": "Ga at 1.86 Å (4 O), Ga at 1.92 Å (4 O), In at 2.27 Å (6 O)", "Bader_charge_e": -1.26, "spin": 0.15, "from_the_first_Å": 2.4, "is_the_defect's_own_atom": false}], "from_the_chosen_site_Å": 0.16, "film's_change": {"furthest_move": "O by 0.16 Å"}, "atoms_within_3.5_Å_xyz": "N 0.00 0.00 0.00; Ga -1.78 0.27 -0.65; Ga 1.72 0.31 -0.82; Ga 0.27 -0.75 1.82; O 1.13 -2.02 0.65; O 2.33 1.43 0.57; O 0.16 1.25 2.54; O -1.52 1.38 -2.09; Ga 1.07 2.46 1.43; O -1.40 -1.26 2.42; Zn -0.01 2.54 -1.73; O -2.78 1.15 0.66; O 1.54 1.45 -2.29; O -0.16 3.14 0.17; O -2.87 -1.17 -1.01; O 3.15 -0.83 -1.22", "formation_energy_eV": {"r²SCAN": 4.32, "HSE06": 4.4, "DD-PBE0": 4.41, "HISS": 4.47, "HSE06, relaxed": 4.38}}, {"charge": "−1", "starting_structures": "24", "it_is": "a nitride ion", "its_anions": [{"atom": "N", "its_metals_(and_how_many_O_each_has)": "Ga at 1.89 Å (3 O), Ga at 1.90 Å (3 O), Ga at 1.91 Å (3 O)", "Bader_charge_e": -1.63}], "from_the_chosen_site_Å": 0.4, "film's_change": {"furthest_move": "O by 1.86 Å", "move_over_0.5_Å": "6 O, 3 Ga and 1 Zn", "bonds_broken": "3 In–O, 4 Ga–O and 1 Zn–O", "bonds_made": "1 In–O, 4 Ga–O and 1 Zn–O"}, "its_own_atoms'_wavenumbers_cm⁻¹": [711, 664, 390], "highest_filled_Kohn–Sham_level,_where_it's_over_the_valence_edge_and_lies_at_the_defect,_from_the_conduction_edge_eV": {"r²SCAN": -1.38, "HSE06": -2.33, "DD-PBE0": -3.42, "HISS": -3.16, "HSE06, relaxed": -2.22}, "formation_energy_eV": {"r²SCAN": 3.61, "HSE06": 3.2, "DD-PBE0": 2.72, "HISS": 2.89, "HSE06, relaxed": 3.16}, "of_which_the_images'_correction_in_r²SCAN_eV": 0.13, "to_add_for_a_free_energy_eV": {"against": "1 bar of N₂ and 0.2 bar of O₂"}}], "between_the_charges'_forms_in_r²SCAN_Å": {"+1 and 0": 1.4, "+1 and −1": 1.8, "0 and −1": 0.5}, "levels_from_the_conduction_edge_eV": {"(+1/−1)": {"r²SCAN": -0.53, "HSE06": -0.76, "DD-PBE0": -1.24, "HISS": -1.12, "HSE06, relaxed": -0.8}, "(+1/0)": {"r²SCAN": -0.36, "HSE06": -0.32, "DD-PBE0": -0.79, "HISS": -0.66, "HSE06, relaxed": -0.38}, "(0/−1)": {"r²SCAN": -0.71, "HSE06": -1.2, "DD-PBE0": -1.69, "HISS": -1.58, "HSE06, relaxed": -1.22}}, "those_levels_over_the_valence_edge_eV": {"(+1/−1)": {"r²SCAN": 1.02, "HSE06": 1.94, "DD-PBE0": 2.59, "HISS": 2.51, "HSE06, relaxed": 2.0}, "(+1/0)": {"r²SCAN": 1.19, "HSE06": 2.38, "DD-PBE0": 3.04, "HISS": 2.97, "HSE06, relaxed": 2.42}, "(0/−1)": {"r²SCAN": 0.85, "HSE06": 1.49, "DD-PBE0": 2.15, "HISS": 2.05, "HSE06, relaxed": 1.57}}, "correlation_energy_U,_the_second_electron's_level_less_the_first's_eV": {"r²SCAN": -0.35, "HSE06": -0.89, "DD-PBE0": -0.9, "HISS": -0.92, "HSE06, relaxed": -0.84}, "stablest_of_these_charges_at_the_conduction_edge,_before_any_hop": {"r²SCAN": "−1", "HSE06": "−1", "DD-PBE0": "−1", "HISS": "−1", "HSE06, relaxed": "−1"}, "those_methods_agree_on_it": true, "formation_energy_of_this_site's_bare_vacancy,_before_any_settling_elsewhere,_by_charge_eV": {"+2": {"r²SCAN": 3.69, "HSE06": 3.79, "DD-PBE0": 4.73, "HISS": 4.56, "HSE06, relaxed": 3.89}, "0": {"r²SCAN": 4.01, "HSE06": 3.75, "DD-PBE0": 3.82, "HISS": 4.06, "HSE06, relaxed": 3.76}}, "energy_of_filling_it_from_½N₂,_with_electrons_at_the_conduction_edge_eV": {"from charge 0 to −1": {"r²SCAN": -0.4, "HSE06": -0.56, "DD-PBE0": -1.09, "HISS": -1.17, "HSE06, relaxed": -0.6}, "from charge +2 to −1": {"r²SCAN": -0.07}}, "notes": ["Adding this defect and undoing it lowered the cell by 0.20 eV in r²SCAN, so the search began again from the lower cell, in which the chosen O may have moved, and all values are counted from that.", "At charge −1, a lower form was kept from the search before that. Its film's change may include the difference between the two cells.", "At charge −1, the film doesn't go back once the defect is undone, but in r²SCAN stays 0.20 eV over where it began."], "note_on_the_runs": "A run of rough relaxations has up to four, with the time of all and the steps of the longest.", "run_times": ["rough r²SCAN relaxations of a search, in our DFT code, 71 runs (174 atoms): 77 to 2,932 s each on 4 vCPUs (AMD EPYC, Intel Xeon).", "relaxations with a learned potential, and not DFT, 4 runs (174 atoms): 6 to 7 s each on one shared H100.", "r²SCAN relaxation and single point, in our DFT code, 6 runs (174 atoms): 203 to 720 s each on 8 vCPUs (AMD EPYC, Intel Xeon).", "single points in HSE06, DD-PBE0, HISS, with the search for lower states, in our DFT code, 4 runs (174 atoms): 45 to 111 s each on one H100.", "HSE06 relaxation and single point, in our DFT code, 4 runs (174 atoms): 27 to 46 s each on one H100.", "r²SCAN force constants by finite differences, in our DFT code, 3 runs (174 atoms): 185 to 483 s each on 8 vCPUs (AMD EPYC, Intel Xeon).", "the molecule N₂ in each method, with its modes, in our DFT code (2 atoms): 301 s on 8 vCPUs (Intel Xeon).", "the molecule O₂ in each method, in our DFT code (2 atoms): 68 s on one H200.", "single points in r²SCAN, HSE06, DD-PBE0, HISS, with the search for lower states, in our DFT code (174 atoms): 153 s on one H100.", "single points in HSE06, with the search for lower states, in our DFT code (174 atoms): 43 s on one H100."]}